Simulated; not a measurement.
{"formula": "RbO3", "space_group": "P2_1/c", "property": "band gap", "method": {"name": "HSE06, without phonons or spin–orbit coupling", "program": "dft", "known_error": "We have no test on such magnets, and in our tests on 44 magnetic insulators of 3d metals HSE06 missed the measured gap by 0.7 eV on average."}, "notes": ["HSE06's band edges were sought on its k-mesh, at points where the ground state's bands lie at or near their edges, and where its own levels pointed to a narrower gap. So a place that symmetry doesn't fix is usually taken from those bands, and is only rough.", "Coordinates of k are in the reciprocal axes of the conventional cell.", "The remaining notes are on the crystal's structure and ground state.", "r²SCAN can choose the wrong magnetic order, or give one to a crystal that really has none."], "structure": {"cell": {"a": 6.426, "b": 5.964, "c": 8.756, "beta": 122.49}, "sites": [["Rb", "4e", 0.2267, 0.2443, 0.0851], ["O", "4e", 0.0955, 0.5627, 0.7901], ["O", "4e", 0.2828, 0.7057, 0.8885], ["O", "4e", 0.3201, 0.7493, 0.5525]], "relaxed_in": "r²SCAN", "starting_structure": "a calculated one from the Materials Project"}, "values": {"band_gap_eV": 3.27, "gap_type": "indirect", "valence_top_at": "Γ", "conduction_bottom_at": "near k = (0.15, 0.47, 0.27)", "least_direct_gap_eV": 3.32, "least_direct_gap_at": "zone-boundary point k = (0.5, 0, 0)", "sizes_of_the_largest_moments_within_atomic_spheres_μB": {"O": 0.3}}, "ground_state": {"method": "r²SCAN", "program": "dft", "energy_above_hull_meV_per_atom": 42, "band_gap_eV": 1.65, "magnetic_order": "antiferromagnetic"}, "run_times": {"this_property": ["HSE06 single point with band energies (16 atoms, 24 k-points, bands at 7 k-points, spin-polarised): 76 s on 16 vCPUs (AMD EPYC)."]}}